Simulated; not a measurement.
{"formula": "Sr4CoTaO8", "space_group": "Cmmm", "property": "phonon spectrum", "method": {"name": "harmonic phonons by finite displacements in r²SCAN+U", "program": "The DFT code for the forces and phonopy 4.13 for the interpolation, with our own scripts for the force constants and sums", "known_error": "In our tests of r²SCAN on insulators without moments, the highest optical frequency at Γ, without any longitudinal shift, was typically 1.3% from the measured one (91 crystals) and the entropy at 298 K 1.2% (62), with nine in ten within about 6 and 4%, but one soft polar mode was 30% too low."}, "notes": ["The force constants are from frozen waves at 6 distinct wavevectors, on a superlattice that is at least 10 Å across.", "The LO–TO splitting is from Born charges and ε∞ found by perturbation theory with r²SCAN+U.", "The sums over the modes are given whether or not the crystal survives to each temperature, and leave out anharmonicity and thermal expansion.", "An instability between the calculated wavevectors could be missed, as could a weak one to a uniform strain.", "The Debye temperature is that of a Debye spectrum with the same mean frequency, and can lie far from the usual one, which rests on the sound waves.", "The dispersion's lines are in the reciprocal axes of the conventional cell, and run from Γ up to the wave that doubles the primitive cell. A point with * is interpolated, which is least sure for the lowest branches, and can make a real mode imaginary. At ζ = 0 the longitudinal modes have their shift for that direction.", "Wavevectors q are in the reciprocal axes of the conventional cell. After ≡ comes the shortest equivalent one.", "The values leave out spin–orbit coupling.", "The remaining notes are on the crystal's structure and ground state.", "In a compound of low-spin Fe, Co or Ni without moments, the gap in r²SCAN+U can be too wide as well as too narrow."], "values": {"has_imaginary_modes": false, "highest_frequency_cm-1": 867, "optical_frequencies_at_gamma_cm-1": [104, 105, 111, 123, 137, 138, 141, 143, 160, 160, 165, 168, 187, 208, 217, 230, 231, 249, 260, 273, 273, 275, 343, 346, 357, 409, 409, 415, 421, 423, 437, 463, 489, 510, 601, 634, 636, 729, 867], "frequencies_at_zone_boundary_cm-1": {"q = (1, 0, 0) ≡ (0, 1, 0)": [66, 67, 89, 93, 109, 124, 126, 128, 139, 141, 148, 159, 161, 163, 165, 181, 182, 218, 233, 254, 255, 255, 258, 278, 284, 345, 346, 352, 408, 416, 421, 424, 424, 468, 487, 497, 587, 634, 636, 638, 729, 867], "q = (0, 0, 1/2)": [79, 91, 91, 102, 107, 111, 120, 128, 147, 149, 156, 183, 186, 187, 191, 198, 217, 221, 235, 246, 247, 278, 283, 296, 308, 327, 370, 380, 382, 408, 409, 418, 446, 461, 481, 488, 506, 588, 678, 712, 798, 854], "q = (1/2, 1/2, 0)": [80, 96, 98, 103, 111, 117, 123, 128, 147, 161, 162, 176, 180, 182, 187, 202, 202, 216, 223, 244, 259, 260, 288, 305, 308, 317, 367, 374, 403, 406, 411, 432, 443, 455, 480, 497, 533, 577, 677, 712, 794, 853], "q = (1/2, 1/2, 1/2)": [85, 86, 93, 111, 123, 126, 129, 130, 136, 144, 170, 171, 172, 177, 207, 213, 215, 215, 254, 257, 283, 286, 302, 309, 333, 341, 342, 370, 375, 410, 428, 434, 441, 460, 483, 492, 531, 578, 628, 630, 808, 846], "q = (1, 0, 1/2) ≡ (0, 1, 1/2)": [90, 91, 98, 110, 111, 124, 125, 138, 143, 161, 162, 184, 184, 186, 186, 189, 200, 200, 206, 235, 251, 266, 294, 305, 311, 318, 364, 375, 403, 413, 416, 431, 439, 471, 486, 494, 546, 569, 678, 712, 787, 852]}, "dispersion_cm-1": {"(ζ, 0, 0)": {"ζ = 0": [0, 0, 0, 105, 105, 111, 123, 137, 138, 141, 143, 159, 165, 168, 187, 190, 208, 217, 230, 236, 249, 273, 273, 275, 292, 346, 357, 376, 409, 409, 415, 423, 437, 459, 463, 489, 510, 601, 633, 729, 761, 867], "ζ = 1/2*": [79, 92, 100, 109, 113, 116, 118, 130, 145, 159, 163, 173, 182, 184, 192, 194, 204, 214, 231, 241, 254, 263, 287, 298, 316, 318, 366, 376, 402, 407, 411, 432, 447, 458, 465, 502, 530, 580, 677, 712, 794, 853], "ζ = 1": [66, 67, 89, 93, 109, 124, 126, 128, 139, 141, 148, 159, 161, 163, 165, 181, 182, 218, 233, 254, 255, 255, 258, 278, 284, 345, 346, 352, 408, 416, 421, 424, 424, 468, 487, 497, 587, 634, 636, 638, 729, 867]}, "(0, ζ, 0)": {"ζ = 0": [0, 0, 0, 104, 105, 111, 123, 137, 138, 141, 143, 159, 160, 165, 168, 195, 208, 217, 231, 249, 259, 260, 273, 273, 275, 343, 346, 357, 409, 415, 421, 423, 437, 463, 489, 489, 601, 633, 635, 636, 729, 867], "ζ = 1/2*": [42, 42, 81, 99, 102, 114, 116, 133, 137, 141, 150, 159, 160, 162, 185, 186, 188, 201, 246, 248, 257, 261, 262, 277, 280, 345, 347, 351, 412, 412, 422, 423, 427, 474, 483, 493, 593, 634, 636, 637, 729, 867], "ζ = 1": [66, 67, 89, 93, 109, 124, 126, 128, 139, 141, 148, 159, 161, 163, 165, 181, 182, 218, 233, 254, 255, 255, 258, 278, 284, 345, 346, 352, 408, 416, 421, 424, 424, 468, 487, 497, 587, 634, 636, 638, 729, 867]}, "(0, 0, ζ)": {"ζ = 0": [0, 0, 0, 104, 105, 111, 126, 137, 138, 141, 143, 159, 160, 168, 187, 188, 208, 217, 230, 231, 260, 270, 273, 275, 294, 343, 346, 389, 409, 409, 415, 421, 437, 458, 463, 489, 510, 601, 635, 729, 759, 867], "ζ = 1/4*": [50, 58, 92, 102, 104, 116, 116, 123, 138, 143, 166, 174, 175, 179, 185, 191, 214, 217, 228, 234, 255, 265, 277, 289, 310, 332, 359, 385, 390, 412, 415, 417, 450, 450, 473, 489, 508, 594, 653, 724, 777, 862], "ζ = 1/2": [79, 91, 91, 102, 107, 111, 120, 128, 147, 149, 156, 183, 186, 187, 191, 198, 217, 221, 235, 246, 247, 278, 283, 296, 308, 327, 370, 380, 382, 408, 409, 418, 446, 461, 481, 488, 506, 588, 678, 712, 798, 854]}}, "density_of_states": {"bin_width_cm-1": 50, "percent_of_modes": [0, 7, 15, 15, 9, 10, 5, 7, 10, 7, 2, 3, 2, 2, 2, 1, 1, 2]}, "mean_frequency_cm-1": 315, "mean_frequency_by_element_cm-1": {"Sr": 144, "Co": 331, "Ta": 194, "O": 413}, "debye_temperature_of_the_mean_frequency_K": 604, "widest_gap_cm-1": 35, "branch_groups": [{"branches": 41, "range_cm-1": [0, 811], "kinetic_energy_percent": {"O": 56, "Sr": 29}}, {"branches": 1, "range_cm-1": [846, 867], "kinetic_energy_percent": {"O": 98}}], "zero_point_energy_meV_per_atom": 58.5, "vibrational_free_energy_meV_per_atom": {"50 K": 58, "100 K": 57, "200 K": 46, "298 K": 27, "600 K": -69, "1000 K": -252}, "vibrational_entropy_J_per_K_mol_atoms": {"50 K": 1.4, "100 K": 5.7, "200 K": 14.8, "298 K": 22.2, "600 K": 37.6, "1000 K": 49.9}, "isochoric_heat_capacity_J_per_K_mol_atoms": {"50 K": 3.5, "100 K": 9.5, "200 K": 16.7, "298 K": 20.1, "600 K": 23.4, "1000 K": 24.4}, "isochoric_specific_heat_at_298_K_J_per_g_K": 0.392, "mean_on_site_force_constant_N_per_m": {"Sr": 122, "Co": 438, "Ta": 560, "O": 194}, "rms_displacement_along_one_axis_at_298_K_Å": {"Sr": 0.076, "Co": 0.052, "Ta": 0.052, "O": 0.081}, "rms_displacement_along_one_axis_at_0_K_Å": {"Sr": 0.039, "Co": 0.033, "Ta": 0.026, "O": 0.057}, "rms_displacement_by_axis_at_298_K_Å": {"Sr": {"a": 0.081, "b": 0.066, "c": 0.08}, "Co": {"a": 0.049, "b": 0.058, "c": 0.049}, "Ta": {"a": 0.049, "b": 0.058, "c": 0.049}, "O": {"a": 0.082, "b": 0.078, "c": 0.082}}}, "structure": {"cell": {"a": 5.462, "b": 12.661, "c": 5.445}, "sites": [["Sr", "4i", 0, 0.3514, 0], ["Sr", "4j", 0, 0.1443, 0.5], ["Co", "2a", 0, 0, 0], ["Ta", "2c", 0.5, 0, 0.5], ["O", "4i", 0, 0.1575, 0], ["O", "4j", 0, 0.3403, 0.5], ["O", "8o", 0.2468, 0, 0.247]], "relaxed_in": "r²SCAN+U (U = 2.3 eV on Co)", "starting_structure": "a calculated one, made by putting other elements into a structure from the Materials Project or the Crystallography Open Database and relaxing it with the learned potential PET-OMat"}, "ground_state": {"method": "r²SCAN+U", "program": "dft", "energy_above_hull_meV_per_atom": 0, "magnetic_order": "none"}, "notes_on_the_results": {"notes": ["The optical frequencies at Γ are without the shift of the longitudinal modes, which takes none above the highest.", "The zone's boundary is listed only where a wave doubles the cell. The softest mode there has 38% of its kinetic energy on Sr, 36% on Ta and 17% on O, and moves the atoms mostly along a."]}, "run_times": {"this_property": ["r²SCAN+U single point (14 atoms, 128 k-points): 14 s on 4 vCPUs (AMD EPYC).", "r²SCAN+U single point, 64 runs: from 7 s (14 atoms, 128 k-points) to 26 s (28 atoms, 64 k-points) on 16 vCPUs (AMD EPYC), summing to 20 min.", "r²SCAN+U DFPT permittivity and Born charges with their ground state (14 atoms, 96 k-points, further k-points of its own for the field's response): 27 s on 16 vCPUs (AMD EPYC).", "phonopy, phonon spectrum and thermal properties from given force constants (14 atoms): 3 s on 4 vCPUs (AMD EPYC).", "phonopy, phonon density of states from given force constants (14 atoms): 2 s on 4 vCPUs (AMD EPYC).", "phonopy, phonon dispersion from given force constants (14 atoms): 1 s on 4 vCPUs (AMD EPYC).", "Together these used 5.5 vCPU-hours."]}}